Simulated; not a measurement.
{"title": "SiH₃(g) + Cl* → SiH₃Cl(g), at a surface Si atom that is rebonded to a step on Cl-covered Si(001)-2×1 with rebonded SB steps", "sort": "abstraction by a radical", "process": "epitaxy on Si from the vapour, or its doping, pretreatment or contamination", "equation": "SiH₃(g) + Cl* → SiH₃Cl(g)", "surface": "Cl-covered Si(001)-2×1 with rebonded SB steps: a strip of the top layer, three dimers long, that repeats every eight surface spacings. The steps cross its dimer rows, and the lower terrace's first atoms are bonded to their edges. Each dangling bond bears Cl. The site is a surface Si atom that is rebonded to a step. In the equation, * marks a group on the surface.", "molecules": ["the silyl radical"], "series": [{"series": "abstraction by a radical, as the face changes (reaction: SiH₃(g) + Cl* → SiH₃Cl(g); crystal: Si; cover of the other sites: Cl)", "what_changes": "the face", "here": "(001)-2×1 with rebonded SB steps, at a surface Si atom that is rebonded to a step"}, {"series": "abstraction by a radical, as the reaction changes (crystal: Si; face: (001)-2×1 with rebonded SB steps; cover of the other sites: Cl; at a surface Si atom that is rebonded to a step)", "what_changes": "the reaction", "here": "SiH₃(g) + Cl* → SiH₃Cl(g)"}], "method": {"slab": "The slab has 7 atomic layers, and was built at the bulk's r²SCAN+rVV10 lattice constants. Its lowest two layers are held, as is the underside's ending of H. The top's reconstruction and cover were chosen, and weren't tested against others. For this record DFT relaxed all but the 128 held atoms of the slab's 296 (Si₂₀₄H₆₄Cl₂₈), in a periodic cell of 15.37 by 30.75 Å at 90° (4.73 nm²) that is 25 Å high.", "dft": "Plane-wave PAW DFT in our DFT code, with a cutoff of 510 eV (around which the plane waves fade out), the single k-point (0.25, 0.25), Gaussian smearing of 0.02 eV and a dipole correction. Each gas is one molecule in a box, at the same cutoff. Structures were converged on r²SCAN+rVV10's own forces, to 0.03 eV/Å unless a doubt says otherwise, by our optimiser, in which a learned potential only chooses the next point. Each energy is then a single point with a search for lower electronic states, magnetic ones included. The values in HSE06-D3(BJ), rev-vdW-DF2 and RPBE are such single points on r²SCAN+rVV10's structures, and not those methods' own minima or saddles. RPBE has no dispersion term, so can put a state that dispersion binds, as it does a large adsorbed molecule, far too high.", "search": "Paths were searched with the potential PET-MAD (PET-MAD-S 1.6, learned from r²SCAN without spin), with D3(BJ) added. From 1 choice of reacting atoms it relaxed 144 poses with the bonds half made, tried to climb from 19 of them to saddles, and drove the bonds from 10 other starts, and found 12 paths, repeats included. 2 of the lowest paths were then tried in DFT. The record gives one that runs downhill from the gas if there is one, and otherwise the lowest, preferring those without side reactions. Each saddle has a negative curvature in DFT, and was followed down on both sides. A lower path, or another reaction altogether, may exist. Any barrier between the gas and the path's start wasn't searched for in DFT.", "clusters": "A value “on a cluster” is the slab's in HSE06-D3(BJ), plus the named method's less HSE06-D3(BJ)'s on H15Cl2Si6, which is cut from each structure around the reacting atoms, with H on its 12 cut bonds. A gas is its own cluster. Those runs are our DFT code's, all-electron and scalar-relativistic, with the functionals in x2c-TZVPPall with added diffuse functions, and with no counterpoise correction. CCSD(T) is on restricted Hartree–Fock orbitals, with a frozen core and frozen natural orbitals, in x2c-TZVPPall, and MP2 adds the step to x2c-QZVPPall with diffuse functions, without extrapolating. Whatever the cluster leaves out, such as most of a molecule's binding by dispersion, stays the hybrid's. As a test of the cut, the change from r²SCAN+rVV10 to HSE06-D3(BJ) in the reaction energy differs by 0.04 eV between cluster and slab, or 9% of that value.", "zero_point_terms": "They are harmonic, from the vibrations of 9 atoms at and around the reacting bonds, with all the others held. Each is for r²SCAN+rVV10's own states, and needn't suit a method whose value is between others. ", "warnings": "The optimiser's points go through the program's interface for dynamics, which can warn of a trajectory's energy whenever the search jumps to an unrelated structure. A real change of electronic state at a given structure shows against its single point, and is then listed as a doubt."}, "known_errors": ["This sort of step missed our check against measurements. Against 3 measured activation energies for an H atom to take hydrogen from silicon or diamond, with zero-point terms added and the lowest of our mechanisms for each, r²SCAN+rVV10 was off by 0.15 eV on average (131% of their mean size), and too low in each. Most of that error is diamond's, as silicon has almost no barrier.", "In 94 random steps of this kind, a second search with two to four times the tries found a path more than 0.1 eV lower, or one with no barrier, in 6, where barriers averaged 1.0 eV. Six slower ones hadn't ended, and neither search can find a mechanism that wasn't among its routes.", "On our structures, mostly of non-metals, VASP's single points repeated 133 of r²SCAN+rVV10's barriers to 0.008 eV on average (1% of their mean size), and 159 reaction energies to 0.012 eV (1%). A finer k-mesh moved such values by under 0.01 eV on average (under 1%), and by 0.17 eV at most.", "Energies are electronic ones, extrapolated to no smearing, with no zero-point, thermal or entropy terms and no spin–orbit coupling. They hold for this slab and coverage, and the slab's size wasn't varied for this case."], "doubts": ["Some of these results are doubtful; see the notes after them."], "reacting_bonds": {"site_and_mechanism": "the radical bonds to the Cl atom", "bonds_to_form": ["Si297–Cl295"], "bonds_to_break": ["Si23–Cl295"]}, "outcome": "One saddle was found on the path. The path's largest rise is from the path's end to the products apart.", "values": [{"quantity": "barrier", "definition": "The energy of the saddle less that of the adsorbed complex. The path itself starts 0.14 eV above the latter, and no barrier between those two was calculated. In RPBE, another of the path's saddles or minima gives a larger value, which is the one given.", "eV": {"r²SCAN+rVV10": 0.17, "CCSD(T) on a cluster": null, "HSE06-D3(BJ)": 0.2, "rev-vdW-DF2": 0.15, "RPBE": -0.03, "ωB97M-V on a cluster": null}, "agreement": "The slab's 3 methods with dispersion span 0.05 eV, or 29% of r²SCAN+rVV10's value.", "zero_point_term_to_add_eV": {"r²SCAN+rVV10": -0.03}}, {"quantity": "saddle's energy from the gas", "definition": "The energy of the saddle less that of the reactants apart. It's negative where the saddle lies below the gas's level.", "eV": {"r²SCAN+rVV10": -0.57, "CCSD(T) on a cluster": null, "HSE06-D3(BJ)": -0.66, "rev-vdW-DF2": -0.69, "RPBE": -0.08, "ωB97M-V on a cluster": null}, "agreement": "The slab's 3 methods with dispersion agree on the sign, and span 0.12 eV, or 21% of r²SCAN+rVV10's value. RPBE, without dispersion, has the same sign as r²SCAN+rVV10.", "zero_point_term_to_add_eV": {"r²SCAN+rVV10": 0.11}}, {"quantity": "reverse barrier", "definition": "The energy of the saddle less that of the path's end.", "eV": {"r²SCAN+rVV10": 0.29, "CCSD(T) on a cluster": null, "HSE06-D3(BJ)": 0.34, "rev-vdW-DF2": 0.17, "RPBE": 0.38, "ωB97M-V on a cluster": null}, "agreement": "The slab's 3 methods with dispersion span 0.17 eV, or 59% of r²SCAN+rVV10's value.", "zero_point_term_to_add_eV": {"r²SCAN+rVV10": 0.0}}, {"quantity": "largest rise", "definition": "Each method's own largest rise from one state to a later one, between the reactants and the products, among the states that it calculated. In r²SCAN+rVV10 it's from the path's end to the products apart.", "eV": {"r²SCAN+rVV10": 0.37, "CCSD(T) on a cluster": 0.41, "HSE06-D3(BJ)": 0.49, "rev-vdW-DF2": 0.37, "RPBE": 0.04, "ωB97M-V on a cluster": 0.45}, "agreement": "The slab's 3 methods with dispersion span 0.12 eV, or 32% of r²SCAN+rVV10's value.", "zero_point_term_to_add_eV": {"r²SCAN+rVV10": -0.03}}, {"quantity": "adsorption energy, with the surface already a radical", "definition": "The energy of the adsorbed complex less that of the reactants apart. In that state the surface already has unpaired spins, so the gas isn't merely adsorbed. Only places near the reacting sites were searched.", "eV": {"r²SCAN+rVV10": -0.75, "CCSD(T) on a cluster": null, "HSE06-D3(BJ)": -0.86, "rev-vdW-DF2": -0.85, "RPBE": 0.04, "ωB97M-V on a cluster": null}, "agreement": "The slab's 3 methods with dispersion agree on the sign, and span 0.11 eV, or 15% of r²SCAN+rVV10's value. RPBE, without dispersion, has the opposite sign to r²SCAN+rVV10.", "zero_point_term_to_add_eV": {"r²SCAN+rVV10": 0.15}}, {"quantity": "reaction energy", "definition": "The energy of the products apart less that of the reactants apart. It's negative where the step releases energy. The surface after was relaxed from this path's end, and may not be in its lowest form.", "eV": {"r²SCAN+rVV10": -0.49, "CCSD(T) on a cluster": -0.55, "HSE06-D3(BJ)": -0.51, "rev-vdW-DF2": -0.49, "RPBE": -0.66, "ωB97M-V on a cluster": -0.55}, "agreement": "The slab's 3 methods with dispersion agree on the sign, and span 0.02 eV, or 4% of r²SCAN+rVV10's value. RPBE, without dispersion, has the same sign as r²SCAN+rVV10.", "zero_point_term_to_add_eV": {"r²SCAN+rVV10": 0.09}}, {"quantity": "reaction energy before anything leaves", "definition": "The energy of the path's end less that of the reactants apart.", "eV": {"r²SCAN+rVV10": -0.86, "CCSD(T) on a cluster": -0.96, "HSE06-D3(BJ)": -1.0, "rev-vdW-DF2": -0.87, "RPBE": -0.46, "ωB97M-V on a cluster": -1.0}, "agreement": "The slab's 3 methods with dispersion agree on the sign, and span 0.14 eV, or 16% of r²SCAN+rVV10's value. RPBE, without dispersion, has the same sign as r²SCAN+rVV10.", "zero_point_term_to_add_eV": {"r²SCAN+rVV10": 0.12}}, {"quantity": "desorption energy of what leaves", "definition": "The energy of the products apart less that of the path's end. It includes the surface's relaxation afterwards, and no barrier to it was searched for.", "eV": {"r²SCAN+rVV10": 0.37, "CCSD(T) on a cluster": 0.41, "HSE06-D3(BJ)": 0.49, "rev-vdW-DF2": 0.37, "RPBE": -0.2, "ωB97M-V on a cluster": 0.45}, "agreement": "The slab's 3 methods with dispersion agree on the sign, and span 0.12 eV, or 32% of r²SCAN+rVV10's value. RPBE, without dispersion, has the opposite sign to r²SCAN+rVV10.", "zero_point_term_to_add_eV": {"r²SCAN+rVV10": -0.03}}], "rate_constants": {"about": "log₁₀ of rates in s⁻¹ over one saddle at one site, by harmonic transition-state theory. Each takes its method's energies, and r²SCAN+rVV10's quantum vibrations of the atoms that the zero-point terms cover, with those under 50 cm⁻¹ raised to that. The spread is that of the methods with dispersion. It isn't the whole error, since tunnelling, other paths, anharmonic motion and the other atoms' entropy are left out. None is given where a barrier is too low for the theory, or from a molecule that the method binds by under 3kT. They haven't been checked against measurements, and aren't rates of growth or etching.", "tables": [{"of": "From the gas over the saddle. It's for a free site and an ideal gas at 1 Torr, and holds while adsorbed molecules mostly desorb again. None is given where they would mostly fill the site.", "rates": [{"celsius": 800, "log10_per_second": {"r²SCAN+rVV10": 4.5, "HSE06-D3(BJ)": null, "rev-vdW-DF2": null, "RPBE": 2.2}}, {"celsius": 1000, "log10_per_second": {"r²SCAN+rVV10": 4.3, "HSE06-D3(BJ)": 4.6, "rev-vdW-DF2": 4.7, "RPBE": 2.3}, "spread_in_decades": 0.4}]}, {"of": "From the adsorbed complex over the saddle. The molecule can desorb instead, so this doesn't rank gases by how readily they react. In RPBE another saddle or minimum gives a larger rise, so there the step is probably slower. Another stretch of the step rises by more than this barrier, so the whole step can be slower. ", "rates": [{"celsius": 400, "log10_per_second": {"r²SCAN+rVV10": null, "HSE06-D3(BJ)": 12.2, "rev-vdW-DF2": null, "RPBE": null}}]}, {"of": "Backwards from the path's end over the saddle. The molecule can desorb instead, so this doesn't rank gases by how readily they react.", "rates": [{"celsius": 400, "log10_per_second": {"r²SCAN+rVV10": 10.2, "HSE06-D3(BJ)": 9.8, "rev-vdW-DF2": 11.0, "RPBE": null}, "spread_in_decades": 1.2}, {"celsius": 600, "log10_per_second": {"r²SCAN+rVV10": 10.7, "HSE06-D3(BJ)": 10.3, "rev-vdW-DF2": 11.3, "RPBE": null}, "spread_in_decades": 1.0}, {"celsius": 800, "log10_per_second": {"r²SCAN+rVV10": 11.0, "HSE06-D3(BJ)": 10.7, "rev-vdW-DF2": 11.5, "RPBE": null}, "spread_in_decades": 0.8}, {"celsius": 1000, "log10_per_second": {"r²SCAN+rVV10": 11.2, "HSE06-D3(BJ)": 11.0, "rev-vdW-DF2": 11.6, "RPBE": null}, "spread_in_decades": 0.6}]}]}, "notes": ["CCSD(T) on a cluster gave no energy for the path's start, the saddle and the adsorbed complex. A closed shell or a doublet on the cluster can't stand for the slab's spin.", "HSE06-D3(BJ)'s values, and those on a cluster that build on them, are less sure, since the program warned of the saddle and the adsorbed complex (dispersion reference change, gap may close).", "ωB97M-V on a cluster gave no energy for the path's start, the saddle and the adsorbed complex. A closed shell or a doublet on the cluster can't stand for the slab's spin."], "states": {"about": "All of these are r²SCAN+rVV10's, unless a key names another method. An atom's number is its place in the cell, and a bonded neighbour is any atom within about 1.3 times the sum of the covalent radii, which at a saddle can be a mere contact. Energies count from the surface before the step, with any arriving gas far away. An imaginary wavenumber is from DFT's curvature along a direction that the optimiser's model gave, so its size is a lower limit. Stiff vibrations are the harmonic ones above 1300 cm⁻¹, of the atoms around the reacting bonds alone. Bader's charges are left out where their basins were doubtful, and on a slab with covalent bonds between like atoms, where their signs can mislead. Löwdin's are on another scale, and are too positive by the electrons that their orbitals miss, as their mean shows. Atoms' moments are Hirshfeld's. A slab's gap and edges are those of the whole thin slab at its k-points, surface states and underside included, so they aren't the material's own. Those points omit Γ, so they can overstate even the slab's gap, and serve only to compare states. Where a molecule has no bound empty level, its LUMO is a state of its box. The dipole is the whole cell's, and is positive where its positive end is on top.", "in_order": [{"state": "the surface before the step", "is": "a minimum", "lengths_Å": {"Si23–Cl295": 2.06}, "bonded_neighbours_Å": {"Si23": "Cl295 2.06, Si55 2.39, Si54 2.40, Si27 2.51", "Cl295": "Si23 2.06"}, "loewdin_charges_e": {"Si23": 0.4, "Cl295": -0.2, "mean of all atoms": 0.04}, "gap_eV": {"r²SCAN+rVV10": 1.31, "HSE06-D3(BJ)": 1.76}, "band_edges_from_the_vacuum_eV": {"r²SCAN+rVV10": {"highest_filled": -6.2, "lowest_empty": -4.89}, "HSE06-D3(BJ)": {"highest_filled": -6.53, "lowest_empty": -4.76}}, "dipole_e_Å": -2.15}, {"state": "the arriving gas", "is": "a molecule of SiH₃", "stiff_vibrations_per_cm": [2203, 2240, 2241], "bonded_neighbours_Å": {"Si297": "H300 1.48, H298 1.48, H299 1.48"}, "loewdin_charges_e": {"Si297": 0.39, "mean of all atoms": 0.05}, "moments_muB": {"molecule": 1.0, "Si297": 0.86}, "homo_lumo_gap_eV": {"r²SCAN+rVV10": 2.72, "HSE06-D3(BJ)": 3.07}}, {"state": "the adsorbed complex", "is": "a minimum off the path, the lowest that was found with the gas whole, which may lie at another site", "energy_eV": -0.75, "lengths_Å": {"Si297–Cl295": 2.33, "Si297–Cl287": 2.45}, "stiff_vibrations_per_cm": [2246, 2288, 2313], "bonded_neighbours_Å": {"Cl287": "Si19 2.17, Si297 2.45", "Cl295": "Si23 2.22, Si297 2.33", "Si297": "H298 1.47, H299 1.47, H300 1.47, Cl295 2.33, Cl287 2.45"}, "loewdin_charges_e": {"Cl287": -0.11, "Cl295": -0.09, "Si297": 0.7, "mean of all atoms": 0.04}, "moments_muB": {"cell": -1.0}, "gap_eV": {"r²SCAN+rVV10": 0.1, "HSE06-D3(BJ)": 0.17}, "dipole_e_Å": -1.84, "other_bonds_since_the_reactants": "Cl287–Si297 formed"}, {"state": "the path's start", "is": "a minimum", "energy_eV": -0.61, "lengths_Å": {"Si297–Cl295": 2.15, "Si23–Cl295": 2.39}, "stiff_vibrations_per_cm": [2261, 2294, 2309], "bonded_neighbours_Å": {"Si23": "Si55 2.36, Si54 2.36, Si27 2.48, Cl295 2.39", "Cl295": "Si297 2.15, Si23 2.39", "Si297": "H299 1.47, H298 1.47, H300 1.47, Cl295 2.15"}, "loewdin_charges_e": {"Si23": 0.26, "Cl295": -0.06, "Si297": 0.76, "mean of all atoms": 0.04}, "moments_muB": {"cell": 1.0}, "gap_eV": {"r²SCAN+rVV10": 0.14, "HSE06-D3(BJ)": 0.25}, "dipole_e_Å": -1.7}, {"state": "the saddle", "is": "a saddle", "energy_eV": -0.57, "lengths_Å": {"Si297–Cl295": 2.11, "Si23–Cl295": 2.67}, "angles_deg": {"Si23–Cl295–Si297": 98}, "imaginary_wavenumber_per_cm": 111, "stiff_vibrations_per_cm": [2253, 2280, 2283], "bonded_neighbours_Å": {"Si23": "Si55 2.34, Si54 2.35, Si27 2.43, Cl295 2.67", "Cl295": "Si297 2.11, Si23 2.67", "Si297": "H298 1.47, H299 1.47, H300 1.47, Cl295 2.11"}, "loewdin_charges_e": {"Si23": 0.19, "Cl295": -0.14, "Si297": 0.76, "mean of all atoms": 0.04}, "moments_muB": {"cell": -1.0, "Si23": -0.2}, "gap_eV": {"r²SCAN+rVV10": 0.19, "HSE06-D3(BJ)": 0.32}, "dipole_e_Å": -1.78}, {"state": "the path's end", "is": "a minimum", "energy_eV": -0.86, "lengths_Å": {"Si297–Cl295": 2.06, "Si23–Cl295": 3.64}, "stiff_vibrations_per_cm": [2217, 2226, 2262], "bonded_neighbours_Å": {"Si23": "Si55 2.37, Si54 2.38, Si27 2.49", "Cl295": "Si297 2.06", "Si297": "H300 1.48, H298 1.48, H299 1.48, Cl295 2.06"}, "loewdin_charges_e": {"Si23": 0.07, "Cl295": -0.25, "Si297": 0.75, "mean of all atoms": 0.04}, "moments_muB": {"cell": 1.0, "Si23": 0.56}, "gap_eV": {"r²SCAN+rVV10": 1.02, "HSE06-D3(BJ)": 1.4}, "dipole_e_Å": -2.07}, {"state": "the surface after the step", "is": "a minimum", "bonded_neighbours_Å": {"Si23": "Si55 2.37, Si54 2.39, Si27 2.49"}, "loewdin_charges_e": {"Si23": 0.08, "mean of all atoms": 0.04}, "moments_muB": {"cell": 1.0, "Si23": 0.61}, "gap_eV": {"r²SCAN+rVV10": 1.18, "HSE06-D3(BJ)": 1.56}, "band_edges_from_the_vacuum_eV": {"r²SCAN+rVV10": {"highest_filled": -6.06, "lowest_empty": -4.88}, "HSE06-D3(BJ)": {"highest_filled": -6.32, "lowest_empty": -4.76}}, "dipole_e_Å": -2.11}, {"state": "the leaving gas", "is": "a molecule of SiH₃Cl", "lengths_Å": {"Si297–Cl295": 2.05}, "stiff_vibrations_per_cm": [2247, 2257, 2257], "bonded_neighbours_Å": {"Cl295": "Si297 2.05", "Si297": "H298 1.48, H300 1.48, H299 1.48, Cl295 2.05"}, "loewdin_charges_e": {"Cl295": -0.26, "Si297": 0.8, "mean of all atoms": 0.06}, "homo_lumo_gap_eV": {"r²SCAN+rVV10": 7.31, "HSE06-D3(BJ)": 7.88}}]}, "structures": {"about": "Positions in Å of the reacting groups and the atoms that hold them, with the vacuum along +z. The slab is periodic in its plane, so two bonded atoms may be printed a cell apart. The minima and saddles are r²SCAN+rVV10's.", "the path's start": "Si23 7.70 10.71 13.46; Si27 7.75 13.18 13.58; Si54 5.72 9.84 12.51; Si55 9.65 9.81 12.49; Cl295 7.69 9.86 15.70; Si297 7.67 11.69 16.83; H298 6.47 12.39 16.36; H299 8.96 12.32 16.51; H300 7.58 11.19 18.22", "the saddle": "Si23 7.71 10.74 13.41; Si27 7.74 13.16 13.57; Si54 5.72 9.84 12.53; Si55 9.65 9.81 12.49; Cl295 7.68 9.77 15.90; Si297 7.71 11.61 16.92; H298 6.51 12.33 16.47; H299 8.98 12.26 16.53; H300 7.67 11.26 18.35", "the path's end": "Si23 7.71 10.65 13.69; Si27 7.74 13.14 13.56; Si54 5.77 9.87 12.55; Si55 9.60 9.84 12.52; Cl295 7.70 9.69 17.20; Si297 7.71 11.75 17.21; H298 6.52 12.22 16.47; H299 8.95 12.20 16.52; H300 7.69 12.22 18.61"}, "notes_on_the_results": {"doubts": ["In the adsorbed complex the surface's own atoms have moments of 0.8 μB in all, where they had almost none. So an electron has already passed, or a bond has opened, and any value that counts from that state isn't from the unreacted gas.", "One of the potential's lowest adsorbed complexes reacted as DFT relaxed it, by this step or another, so there may be a way with no barrier, or a deeper well before the saddle."]}, "run_times": ["relaxations with the learned potential PET-MAD and D3(BJ) (296 atoms): 41 s on 8 vCPUs (Intel Xeon).", "search for the step's paths with the learned potential PET-MAD and D3(BJ) (300 atoms): 6,193 s on 16 vCPUs (AMD EPYC).", "r²SCAN+rVV10 relaxation in our DFT code, with the learned potential PET-MAD choosing the steps (296 atoms): 109 s on 16 vCPUs (AMD EPYC).", "a run of our DFT code that needed more memory, 2 runs (296 atoms): 153 to 160 s each on 16 vCPUs (AMD EPYC).", "r²SCAN+rVV10 single point in our DFT code, with a search for lower electronic states, 8 runs (295 to 300 atoms): 164 to 1,083 s each on 32 vCPUs (AMD EPYC, Intel Xeon).", "r²SCAN+rVV10 relaxation of a molecule in our DFT code, with the learned potential PET-MAD choosing the steps, 2 runs (4 to 5 atoms): 26 to 36 s each on 8 vCPUs (AMD EPYC).", "r²SCAN+rVV10 single point of a molecule in our DFT code, with a search for lower electronic states, 2 runs (4 to 5 atoms): 18 to 30 s each on 8 vCPUs (AMD EPYC).", "r²SCAN+rVV10 search for saddles and their ends in our DFT code, with the learned potential PET-MAD choosing the steps (300 atoms): 7,010 s on 32 vCPUs (Intel Xeon).", "r²SCAN+rVV10 relaxation in our DFT code, with the learned potential PET-MAD choosing the steps, 4 runs (295 to 300 atoms): 508 to 1,564 s each on 32 vCPUs (AMD EPYC, Intel Xeon).", "rev-vdW-DF2 single point of a molecule in our DFT code, with a search for lower electronic states, 2 runs (4 to 5 atoms): 13 to 20 s each on 8 vCPUs (AMD EPYC).", "RPBE single point of a molecule in our DFT code, with a search for lower electronic states, 2 runs (4 to 5 atoms): 8 to 12 s each on 8 vCPUs (AMD EPYC, Intel Xeon).", "HSE06-D3(BJ) single point of a molecule in our DFT code, with a search for lower electronic states, 2 runs (4 to 5 atoms): 10 to 20 s each on 8 vCPUs (AMD EPYC).", "rev-vdW-DF2 single point in our DFT code, with a search for lower electronic states (296 atoms): 181 s on 32 vCPUs (AMD EPYC).", "RPBE single point in our DFT code, with a search for lower electronic states (296 atoms): 215 s on 16 vCPUs (AMD EPYC).", "HSE06-D3(BJ) single point in our DFT code, with a search for lower electronic states (296 atoms): 49 s on one H200.", "rev-vdW-DF2 single points on 5 structures in our DFT code, with a search for lower electronic states (300 atoms): 1,344 s on 32 vCPUs (AMD EPYC).", "RPBE single points on 5 structures in our DFT code, with a search for lower electronic states (300 atoms): 1,140 s on 32 vCPUs (AMD EPYC).", "HSE06-D3(BJ) single points on 5 structures in our DFT code, with a search for lower electronic states (300 atoms): 264 s on one H100.", "r²SCAN+rVV10 force constants by finite differences in our DFT code, 5 runs (295 to 300 atoms): 1,074 to 2,998 s each on 32 vCPUs (AMD EPYC).", "r²SCAN+rVV10 force constants by finite differences in our DFT code, 2 runs (4 to 5 atoms): 88 to 109 s each on 8 vCPUs (AMD EPYC).", "r²SCAN+rVV10 force constants by finite differences in our DFT code (296 atoms): 1,188 s on 16 vCPUs (AMD EPYC).", "single points of a molecule or a capped cluster in HSE06-D3(BJ), ωB97M-V, r²SCAN+rVV10, in a triple-zeta basis, in our DFT code, 5 runs (4 to 23 atoms): 4 to 35 s each on 8 vCPUs (AMD EPYC).", "CCSD(T) of a molecule or a capped cluster in a triple-zeta basis, with MP2 in a quadruple-zeta one, in our DFT code, 3 runs (18 to 23 atoms): 51 to 473 s each on 16 vCPUs (AMD EPYC).", "CCSD(T) of a molecule or a capped cluster in a triple-zeta basis, with MP2 in a quadruple-zeta one, in our DFT code, 2 runs (4 to 5 atoms): 4 to 5 s each on 8 vCPUs (AMD EPYC)."]}